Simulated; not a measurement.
{"material": "LaCu₂ on α-Ga₂O₃(0001)", "family": "contacts to zinc oxide and gallium oxide", "design": {"semiconductor": "alpha-Ga2O3", "face": "(0001)", "contact": "LaCu2"}, "name": "LaCu₂ on α-Ga₂O₃(0001)", "semiconductor": "alpha-Ga2O3", "semiconductor_face": "(0001)", "contact": "LaCu2", "contact_structure": "relaxed from COD 1524225", "contact_space_group": "P6/mmm", "spin": "none, so any magnetic order is left out", "terminating_element": null, "segregated_element": null, "method": "Periodic cells of alternating semiconductor and contact, each with two interfaces and its own orientation of the contact, which takes the strain. The learned potential PET-MAD chose each cell's endings and arrangement. Our DFT code then relaxed all but the semiconductor's middle in r²SCAN (PAW, 480 eV). A barrier joins r²SCAN's Fermi level to the bulk's HSE06 band edges through the electrostatic potential in that middle, with spin–orbit coupling in the valence edge. It and the interface energy are means of the cell's two interfaces. The interface energy is against the bulk semiconductor and the strained contact, whose strain energy is the learned potential's, at the chemical potentials given, which are in the middle of any range that is left free, and against the pure element for any added atoms. That with no reservoir has each cell at the potentials that favour it least, of those that the two crystals allow. A relaxation has settled once its forces are under 0.12 eV/Å and the next step promises under 0.03 eV, or once they are under 0.35 eV/Å and two steps have gained under 0.03 eV.", "check_against_measurements": {"summary": "This method failed its comparison with measurements on such contacts. Against published electron barriers of 28 contacts on ZnO and β-Ga₂O₃, it was 0.57 eV off (root mean square), and 0.28 eV too low on average. The difference between two contacts was 0.75 eV off, which is worse than the 0.25 eV of predicting none, as it makes barriers vary with the metal far more than measured ones do. Compounds and interface energies are unchecked. That comparison came before the search was made to favour stoichiometric faces, and a rerun of most of its cases was still worse than predicting none. The calculated gaps of ZnO and β-Ga₂O₃ are only 2.50 and 4.19 eV, against a measured 3.35 (as quoted in Allen's thesis, University of Canterbury, 2008) and 4.88 (as quoted by Mock et al., Physical Review B 96, 245205, 2017), so hole barriers are probably too low. So these values are this method's, and aren't known to be a real contact's.", "properties": {}}, "notes": ["every interface is clean and at 0 K; the search lets the outer 3 to 4 Å of each crystal mix, which for a reactive metal can take up most or all of the contact, as that may be only 11 Å thick", "the search is short and can miss the lowest arrangement, and the barriers have no image lowering or band bending", "the k-mesh is shifted to leave out the zone's centre, so states at a band's very edge aren't sampled; a negative barrier means that the Fermi level lies in the band, and its size is rough", "VASP supplied the band edges' small steps from the k-mesh to the true extrema, and the spin–orbit shift", "in choosing the cells, any more or less O than a stoichiometric face has was priced at whichever end of the semiconductor's range of chemical potentials favours it least"], "caution": "Some of these results are doubtful; see the notes after them.", "electron_barrier_eV": -0.04, "hole_barrier_eV": 4.66, "hse06_band_gap_eV": 4.62, "interface_energy_J_per_m2": -2.58, "interface_energy_with_no_reservoir_J_per_m2": -1.26, "values_are": "means over the cells", "cells_without_a_result": 0, "barrier_standard_error_eV": 0.29, "barrier_standard_error_is": "from the difference between a cell's two interfaces", "chemical_potentials_against_the_elements_eV": {"Ga": -2.59, "O": -1.72, "La": -0.3, "Cu": -0.15}, "cells": [{"contact_face": "(0001)", "contact_strains_percent": [0.4, 0.4], "area_angstrom2": 64.5, "formula": "Cu24Ga60La18O100", "electron_barrier_eV": -0.29, "hole_barrier_eV": 4.92, "interface_energy_J_per_m2": -3.68, "rough_electron_barriers_at_the_semiconductors_upper_and_lower_faces_from_the_field_in_its_middle_eV": [0.02, -0.6], "k_mesh": [4, 4, 1], "largest_force_eV_per_angstrom": 0.119, "relaxation_settled": true, "thickest_mixed_layer_angstrom": 2.5, "contact_atoms": 42, "contact_atoms_over_3.6_angstrom_from_the_semiconductors": 20, "structure_from_the_learned_potential": {"lattice_angstrom": [[0.0, 8.633, 0.0], [-7.476, -4.317, 0.0], [3.587, 1.049, 39.128]], "species": ["Cu", "Cu", "Cu", "Cu", "Cu", "Cu", "Cu", "Cu", "La", "La", "La", "O", "La", "O", "O", "O", "O", "O", "O", "La", "O", "Ga", "O", "Ga", "Ga", "Ga", "Ga", "O", "O", "O", "O", "Ga", "O", "O", "O", "O", "O", "Ga", "Ga", "Ga", "Ga", "Ga", "Ga", "O", "O", "O", "O", "O", "O", "O", "O", "O", "Ga", "Ga", "Ga", "Ga", "Ga", "Ga", "O", "O", "O", "O", "O", "O", "O", "O", "O", "Ga", "Ga", "Ga", "Ga", "Ga", "Ga", "O", "O", "O", "O", "O", "O", "O", "O", "O", "Ga", "Ga", "Ga", "Ga", "Ga", "Ga", "O", "O", "O", "O", "O", "O", "O", "O", "O", "Ga", "Ga", "Ga", "Ga", "Ga", "Ga", "O", "O", "O", "O", "O", "O", "O", "O", "O", "Ga", "Ga", "Ga", "Ga", "Ga", "Ga", "O", "O", "O", "O", "O", "O", "O", "O", "O", "Ga", "Ga", "Ga", "Ga", "Ga", "Ga", "O", "O", "O", "O", "O", "O", "O", "O", "O", "Ga", "Ga", "Ga", "Ga", "Ga", "Ga", "O", "O", "O", "O", "O", "O", "O", "O", "Ga", "O", "Ga", "Ga", "Ga", "La", "Ga", "O", "O", "O", "Ga", "O", "O", "O", "O", "O", "La", "O", "La", "La", "O", "La", "Cu", "Cu", "Cu", "Cu", "Cu", "Cu", "Cu", "Cu", "La", "La", "La", "La", "Cu", "Cu", "Cu", "Cu", "Cu", "Cu", "Cu", "Cu", "La", "La", "La", "La"], "cartesian_positions_angstrom": [[-0.1, 7.606, -15.809], [-0.153, 3.218, -15.769], [-2.678, 3.238, -15.785], [-2.695, -1.063, -15.774], [-6.325, 1.027, -15.751], [-6.339, -3.191, -15.726], [-3.888, 5.396, -15.697], [-3.89, 1.068, -15.698], [-1.209, 5.579, -13.902], [-1.405, 1.012, -13.663], [-5.309, 3.08, -13.456], [-0.101, 7.674, -13.436], [-5.543, -1.429, -13.178], [-0.829, 3.289, -13.032], [-4.333, 5.095, -12.494], [-3.308, 1.756, -12.382], [-3.51, -0.961, -11.821], [-5.991, 0.656, -11.649], [-1.403, 5.852, -11.558], [-2.478, 3.67, -11.319], [-6.582, -2.475, -11.244], [-4.162, 0.649, -11.156], [-5.12, 3.214, -10.938], [-5.119, 5.139, -10.711], [-7.347, 1.354, -10.478], [-2.486, 7.041, -10.368], [-7.269, -1.721, -9.672], [-3.412, 5.524, -9.624], [-0.765, 4.195, -9.497], [-3.492, 0.166, -9.424], [-0.785, 7.134, -9.439], [-5.036, 2.864, -9.113], [-0.997, 1.372, -9.064], [-3.201, 2.88, -9.014], [-6.103, 1.358, -8.915], [-5.646, -1.578, -8.866], [-5.855, 4.512, -8.875], [-0.196, 8.521, -8.247], [-2.474, 4.441, -8.186], [-4.88, -0.059, -8.123], [-2.438, 1.542, -7.774], [-5.151, -2.851, -7.484], [-7.351, 1.408, -7.362], [-1.69, 5.73, -7.007], [-4.211, 1.41, -6.96], [-1.614, -0.006, -6.917], [-1.716, 3.103, -6.828], [-4.01, 4.392, -6.836], [-6.691, 3.042, -6.818], [-4.189, -1.325, -6.771], [-6.462, -0.058, -6.705], [-6.828, -2.994, -6.686], [-0.056, 2.877, -5.868], [-2.479, -1.402, -5.923], [-4.942, 2.885, -5.884], [-4.999, -0.043, -5.253], [-7.456, -4.279, -5.31], [-2.511, 4.307, -5.309], [-3.245, -0.108, -4.549], [-0.795, 1.576, -4.52], [-3.466, 2.864, -4.558], [-5.714, 4.188, -4.541], [-3.239, 5.892, -4.57], [-5.976, -1.461, -4.494], [-0.769, 4.23, -4.56], [-5.744, 1.567, -4.568], [-0.956, 7.194, -4.601], [-2.492, 1.439, -3.657], [-4.984, -2.878, -3.657], [0.0, 5.755, -3.657], [0.0, 2.878, -3.064], [-2.492, -1.439, -3.064], [-4.984, 2.878, -3.064], [-6.72, 0.128, -2.24], [-1.736, 2.75, -2.24], [-6.498, -2.878, -2.24], [-1.736, 0.128, -2.24], [-4.228, -1.567, -2.24], [-1.513, 5.755, -2.24], [-4.228, 4.445, -2.24], [-6.72, 2.75, -2.24], [-4.005, 1.439, -2.24], [-4.984, 0.0, -1.417], [-7.476, -4.316, -1.417], [-2.492, 4.316, -1.417], [-2.492, 1.439, -0.823], [-4.984, 5.755, -0.823], [-7.476, 1.439, -0.823], [-0.757, 1.311, 0.0], [-5.741, -1.311, 0.0], [-0.979, 4.316, 0.0], [-3.249, 5.627, 0.0], [-0.757, 7.322, 0.0], [-3.471, 0.0, 0.0], [-5.741, 1.311, 0.0], [-3.249, 3.006, 0.0], [-5.963, 4.316, 0.0], [0.0, 2.878, 0.823], [-2.492, -1.439, 0.823], [-4.984, 2.878, 0.823], [-4.984, 0.0, 1.417], [-7.476, -4.316, 1.417], [-2.492, 4.316, 1.417], [-4.228, 1.567, 2.24], [-6.72, -0.128, 2.24], [-4.005, -1.439, 2.24], [-6.72, -2.75, 2.24], [-1.736, -0.128, 2.24], [-6.498, 2.878, 2.24], [-1.736, 5.884, 2.24], [-4.228, 4.188, 2.24], [-1.513, 2.878, 2.24], [-2.492, 1.439, 3.064], [-4.984, -2.878, 3.064], [0.0, 5.755, 3.064], [0.0, 2.878, 3.657], [-2.492, -1.439, 3.657], [-4.984, 2.878, 3.657], [-5.755, -1.602, 4.506], [-3.244, 0.13, 4.501], [-5.971, 1.459, 4.504], [-0.759, 7.081, 4.539], [-5.761, 4.429, 4.562], [-0.972, 1.451, 4.524], [-3.253, 2.77, 4.515], [-0.734, 4.451, 4.479], [-3.478, 5.741, 4.509], [-5.002, -0.015, 5.214], [-7.502, -4.302, 5.332], [-2.447, 4.329, 5.269], [-2.514, 1.459, 5.888], [-4.997, -2.927, 5.906], [0.017, 5.783, 5.901], [-1.732, 5.624, 6.696], [-6.526, -0.019, 6.692], [-4.264, 1.334, 6.707], [-4.222, -1.341, 6.698], [-1.727, 2.97, 6.75], [-1.513, 0.047, 6.781], [-4.105, 4.303, 6.89], [-6.7, 3.009, 6.906], [-6.694, -2.988, 6.939], [-2.486, -1.436, 7.494], [-0.007, 2.928, 7.684], [-4.97, 2.791, 7.756], [-5.011, 0.01, 7.935], [-2.533, 4.211, 8.086], [-7.484, -4.301, 8.196], [-3.176, 5.866, 8.886], [-0.857, 4.127, 8.926], [-3.412, -0.073, 8.958], [-1.038, 7.262, 8.979], [-3.489, 2.836, 9.03], [-5.94, -1.31, 9.014], [-5.867, 1.444, 9.05], [-0.685, 1.474, 9.301], [-4.934, -2.765, 9.438], [-5.841, 4.266, 9.5], [-0.186, 5.701, 9.554], [-2.508, 1.439, 9.816], [-2.524, 6.944, 10.417], [-5.051, 0.216, 11.062], [-0.224, 2.088, 11.112], [-4.321, -2.168, 11.119], [-1.244, 5.797, 11.128], [-2.478, -0.035, 11.223], [-5.739, 3.858, 11.396], [-2.014, 2.429, 11.496], [-6.061, 2.142, 11.883], [-6.865, -0.892, 12.051], [-7.056, -3.666, 12.126], [-4.378, 4.142, 12.715], [-1.85, 4.391, 12.869], [-4.288, 0.192, 13.382], [-1.86, -0.06, 13.436], [-5.115, -2.259, 13.499], [-2.71, 6.44, 13.6], [-5.19, 2.238, 14.043], [-2.724, 6.39, 15.663], [-0.31, 2.135, 15.735], [-2.736, 2.178, 15.85], [-6.612, -0.036, 15.824], [-6.551, 4.342, 15.929], [-0.249, 6.478, 15.874], [-4.058, -0.021, 15.83], [-4.037, 4.297, 16.054], [-5.242, -2.135, 17.678], [-1.597, -0.05, 17.651], [-5.281, 2.088, 17.783], [-1.511, 4.31, 17.663], [-4.014, -0.027, 19.665], [-0.297, 2.129, 19.588], [-4.014, 4.303, 19.542], [-0.305, 6.46, 19.628], [-2.774, 6.453, 19.647], [-6.536, 4.304, 19.564], [-2.763, 2.134, 19.614], [-6.527, -0.028, 19.647], [-5.292, -2.202, 21.495], [-1.551, -0.041, 21.59], [-5.266, 2.179, 21.492], [-1.528, 4.282, 21.536]]}, "structure_relaxed_in_r2scan": {"lattice_angstrom": [[0.0, 8.633, 0.0], [-7.476, -4.317, 0.0], [3.786, 0.951, 39.392]], "species": ["Cu", "Cu", "Cu", "Cu", "Cu", "Cu", "Cu", "Cu", "La", "La", "La", "O", "La", "O", "O", "O", "O", "O", "O", "La", "O", "Ga", "O", "Ga", "Ga", "Ga", "Ga", "O", "O", "O", "O", "Ga", "O", "O", "O", "O", "O", "Ga", "Ga", "Ga", "Ga", "Ga", "Ga", "O", "O", "O", "O", "O", "O", "O", "O", "O", "Ga", "Ga", "Ga", "Ga", "Ga", "Ga", "O", "O", "O", "O", "O", "O", "O", "O", "O", "Ga", "Ga", "Ga", "Ga", "Ga", "Ga", "O", "O", "O", "O", "O", "O", "O", "O", "O", "Ga", "Ga", "Ga", "Ga", "Ga", "Ga", "O", "O", "O", "O", "O", "O", "O", "O", "O", "Ga", "Ga", "Ga", "Ga", "Ga", "Ga", "O", "O", "O", "O", "O", "O", "O", "O", "O", "Ga", "Ga", "Ga", "Ga", "Ga", "Ga", "O", "O", "O", "O", "O", "O", "O", "O", "O", "Ga", "Ga", "Ga", "Ga", "Ga", "Ga", "O", "O", "O", "O", "O", "O", "O", "O", "O", "Ga", "Ga", "Ga", "Ga", "Ga", "Ga", "O", "O", "O", "O", "O", "O", "O", "O", "Ga", "O", "Ga", "Ga", "Ga", "La", "Ga", "O", "O", "O", "Ga", "O", "O", "O", "O", "O", "La", "O", "La", "La", "O", "La", "Cu", "Cu", "Cu", "Cu", "Cu", "Cu", "Cu", "Cu", "La", "La", "La", "La", "Cu", "Cu", "Cu", "Cu", "Cu", "Cu", "Cu", "Cu", "La", "La", "La", "La"], "cartesian_positions_angstrom": [[-0.379, 7.64, -15.93], [-0.491, 3.322, -16.148], [-2.977, 3.284, -15.96], [-3.034, -0.97, -15.855], [-6.644, 1.116, -15.843], [-6.61, -3.106, -15.996], [-4.191, 5.449, -15.89], [-4.218, 1.16, -15.661], [-1.623, 5.759, -13.852], [-1.495, 1.117, -14.004], [-5.49, 3.352, -13.608], [-0.285, 7.802, -13.674], [-5.964, -0.966, -13.624], [-0.74, 3.426, -13.129], [-3.58, 4.884, -12.789], [-2.738, 1.326, -12.022], [-3.443, -1.445, -11.436], [-5.569, 0.606, -11.728], [-0.974, 5.94, -11.448], [-2.254, 3.429, -11.291], [-6.209, -2.488, -11.521], [-3.859, 0.308, -11.026], [-4.889, 3.526, -11.175], [-4.494, 5.507, -11.242], [-6.992, 0.917, -10.603], [-2.096, 6.784, -10.162], [-6.983, -2.115, -9.86], [-3.146, 5.337, -9.574], [-0.412, 3.836, -9.794], [-3.379, 0.108, -9.193], [-0.734, 6.94, -8.924], [-5.053, 2.987, -9.451], [-0.9, 1.238, -9.119], [-3.262, 2.784, -8.986], [-5.954, 1.388, -9.046], [-5.5, -1.658, -8.88], [-5.866, 4.459, -8.786], [-0.122, 8.528, -8.086], [-2.587, 4.3, -8.054], [-4.938, -0.064, -8.096], [-2.474, 1.397, -7.886], [-5.138, -2.889, -7.484], [-7.464, 1.469, -7.514], [-1.765, 5.6, -6.795], [-4.221, 1.292, -6.805], [-1.589, 0.003, -6.796], [-1.744, 2.991, -6.849], [-4.046, 4.352, -6.742], [-6.728, 2.978, -6.67], [-4.227, -1.352, -6.693], [-6.544, -0.016, -6.792], [-6.803, -3.006, -6.636], [-0.067, 2.894, -5.916], [-2.495, -1.418, -5.909], [-4.965, 2.827, -5.898], [-4.976, -0.024, -5.294], [-7.467, -4.295, -5.264], [-2.51, 4.324, -5.283], [-3.246, -0.128, -4.48], [-0.781, 1.579, -4.473], [-3.472, 2.869, -4.514], [-5.727, 4.178, -4.475], [-3.246, 5.884, -4.485], [-5.976, -1.434, -4.478], [-0.77, 4.198, -4.513], [-5.736, 1.547, -4.494], [-0.983, 7.194, -4.507], [-2.492, 1.439, -3.657], [-4.984, -2.878, -3.657], [0.0, 5.755, -3.657], [0.0, 2.878, -3.064], [-2.492, -1.439, -3.064], [-4.984, 2.878, -3.064], [-6.72, 0.128, -2.24], [-1.736, 2.75, -2.24], [-6.498, -2.878, -2.24], [-1.736, 0.128, -2.24], [-4.228, -1.567, -2.24], [-1.513, 5.755, -2.24], [-4.228, 4.445, -2.24], [-6.72, 2.75, -2.24], [-4.005, 1.439, -2.24], [-4.984, 0.0, -1.417], [-7.476, -4.316, -1.417], [-2.492, 4.316, -1.417], [-2.492, 1.439, -0.823], [-4.984, 5.755, -0.823], [-7.476, 1.439, -0.823], [-0.757, 1.311, 0.0], [-5.741, -1.311, 0.0], [-0.979, 4.316, 0.0], [-3.249, 5.627, 0.0], [-0.757, 7.322, 0.0], [-3.471, 0.0, 0.0], [-5.741, 1.311, 0.0], [-3.249, 3.006, 0.0], [-5.963, 4.316, 0.0], [0.0, 2.878, 0.823], [-2.492, -1.439, 0.823], [-4.984, 2.878, 0.823], [-4.984, 0.0, 1.417], [-7.476, -4.316, 1.417], [-2.492, 4.316, 1.417], [-4.228, 1.567, 2.24], [-6.72, -0.128, 2.24], [-4.005, -1.439, 2.24], [-6.72, -2.75, 2.24], [-1.736, -0.128, 2.24], [-6.498, 2.878, 2.24], [-1.736, 5.884, 2.24], [-4.228, 4.188, 2.24], [-1.513, 2.878, 2.24], [-2.492, 1.439, 3.064], [-4.984, -2.878, 3.064], [0.0, 5.755, 3.064], [0.0, 2.878, 3.657], [-2.492, -1.439, 3.657], [-4.984, 2.878, 3.657], [-5.747, -1.594, 4.47], [-3.248, 0.136, 4.468], [-5.975, 1.454, 4.472], [-0.749, 7.086, 4.507], [-5.755, 4.438, 4.528], [-0.972, 1.444, 4.496], [-3.246, 2.769, 4.486], [-0.746, 4.452, 4.454], [-3.478, 5.736, 4.476], [-5.001, -0.011, 5.219], [-7.492, -4.3, 5.348], [-2.454, 4.33, 5.29], [-2.512, 1.46, 5.898], [-4.987, -2.92, 5.907], [0.013, 5.785, 5.913], [-1.74, 5.647, 6.663], [-6.519, -0.028, 6.647], [-4.274, 1.344, 6.66], [-4.21, -1.331, 6.653], [-1.714, 2.981, 6.719], [-1.507, 0.043, 6.749], [-4.074, 4.297, 6.836], [-6.689, 3.019, 6.854], [-6.701, -2.998, 6.869], [-2.485, -1.414, 7.534], [0.002, 2.917, 7.694], [-4.964, 2.799, 7.762], [-5.012, 0.019, 7.919], [-2.508, 4.222, 8.095], [-7.467, -4.31, 8.199], [-3.17, 5.866, 8.862], [-0.816, 4.174, 8.876], [-3.389, -0.059, 8.87], [-1.011, 7.249, 8.965], [-3.457, 2.824, 8.972], [-5.918, -1.334, 8.939], [-5.852, 1.439, 8.99], [-0.675, 1.496, 9.226], [-4.927, -2.777, 9.428], [-5.82, 4.243, 9.411], [-0.147, 5.717, 9.624], [-2.493, 1.416, 9.795], [-2.527, 6.873, 10.488], [-5.038, 0.189, 11.08], [-0.246, 2.096, 11.106], [-4.33, -2.205, 11.089], [-1.254, 5.725, 11.131], [-2.484, -0.058, 11.172], [-5.747, 3.845, 11.375], [-2.033, 2.43, 11.417], [-6.093, 2.12, 11.752], [-6.861, -0.903, 12.012], [-7.071, -3.678, 12.043], [-4.426, 4.108, 12.692], [-1.911, 4.34, 12.98], [-4.331, 0.172, 13.323], [-1.906, -0.064, 13.462], [-5.15, -2.272, 13.54], [-2.757, 6.421, 13.549], [-5.263, 2.194, 14.054], [-2.77, 6.39, 15.662], [-0.326, 2.112, 15.722], [-2.747, 2.18, 15.791], [-6.621, -0.061, 15.822], [-6.572, 4.328, 15.94], [-0.276, 6.468, 15.819], [-4.075, -0.028, 15.849], [-4.075, 4.277, 16.013], [-5.196, -2.148, 17.711], [-1.616, -0.098, 17.681], [-5.277, 2.024, 17.824], [-1.524, 4.324, 17.622], [-4.069, -0.074, 19.813], [-0.316, 2.084, 19.509], [-4.04, 4.238, 19.511], [-0.334, 6.388, 19.718], [-2.803, 6.396, 19.784], [-6.557, 4.251, 19.501], [-2.791, 2.088, 19.577], [-6.567, -0.083, 19.745], [-5.372, -2.369, 21.517], [-1.598, -0.06, 21.59], [-5.357, 2.172, 21.588], [-1.62, 4.158, 21.59]]}}, {"contact_face": "(10-10)", "contact_strains_percent": [0.4, -3.2], "area_angstrom2": 64.5, "formula": "Cu24Ga63La17O95", "electron_barrier_eV": 0.21, "hole_barrier_eV": 4.41, "interface_energy_J_per_m2": -1.49, "rough_electron_barriers_at_the_semiconductors_upper_and_lower_faces_from_the_field_in_its_middle_eV": [0.69, -0.27], "k_mesh": [4, 4, 1], "largest_force_eV_per_angstrom": 0.245, "relaxation_settled": true, "thickest_mixed_layer_angstrom": 3.4, "contact_atoms": 41, "contact_atoms_over_3.6_angstrom_from_the_semiconductors": 16, "structure_from_the_learned_potential": {"lattice_angstrom": [[0.0, 8.633, 0.0], [-7.476, -4.317, 0.0], [-2.896, 2.525, 38.187]], "species": ["Cu", "Cu", "Cu", "Cu", "Cu", "Cu", "Cu", "Cu", "O", "Ga", "La", "La", "La", "O", "Ga", "O", "O", "O", "La", "La", "Ga", "Ga", "Ga", "Ga", "O", "O", "O", "O", "O", "O", "O", "O", "O", "Ga", "Ga", "Ga", "Ga", "Ga", "Ga", "O", "O", "O", "O", "O", "O", "O", "O", "O", "Ga", "Ga", "Ga", "Ga", "Ga", "Ga", "O", "O", "O", "O", "O", "O", "O", "O", "O", "Ga", "Ga", "Ga", "Ga", "Ga", "Ga", "O", "O", "O", "O", "O", "O", "O", "O", "O", "Ga", "Ga", "Ga", "Ga", "Ga", "Ga", "O", "O", "O", "O", "O", "O", "O", "O", "O", "Ga", "Ga", "Ga", "Ga", "Ga", "Ga", "O", "O", "O", "O", "O", "O", "O", "O", "O", "Ga", "Ga", "Ga", "Ga", "Ga", "Ga", "O", "O", "O", "O", "O", "O", "O", "O", "O", "Ga", "Ga", "Ga", "Ga", "Ga", "Ga", "O", "O", "O", "O", "O", "O", "O", "O", "O", "Ga", "Ga", "Ga", "Ga", "Ga", "Ga", "O", "O", "O", "O", "O", "O", "O", "O", "O", "Ga", "Ga", "Ga", "Ga", "Ga", "Ga", "O", "O", "O", "O", "O", "O", "O", "O", "O", "Ga", "Ga", "La", "La", "La", "La", "Cu", "Cu", "Ga", "Cu", "Cu", "Cu", "Cu", "Cu", "Cu", "La", "La", "La", "La", "Cu", "Cu", "Cu", "Cu", "Cu", "Cu", "Cu", "Cu", "La", "La", "La", "La"], "cartesian_positions_angstrom": [[-5.589, 4.591, -16.112], [-4.134, 1.815, -16.072], [-0.577, 3.454, -15.944], [-2.5, 6.717, -15.915], [-3.436, 0.027, -14.745], [-6.854, -2.631, -14.75], [-4.386, -2.429, -14.482], [-2.403, 4.588, -14.531], [-6.976, 2.054, -14.312], [-1.931, 2.082, -14.262], [-6.501, -0.035, -13.385], [-5.122, 3.232, -13.456], [-1.316, 7.319, -13.119], [-4.82, 1.063, -12.45], [-0.127, 1.623, -12.437], [-6.945, 4.168, -12.141], [-2.813, -1.271, -11.247], [-4.315, 3.476, -11.184], [-4.754, 5.803, -11.054], [-3.05, 1.336, -11.067], [-7.461, 1.312, -10.491], [-0.018, 2.722, -9.863], [-4.961, 3.02, -9.455], [-2.444, 7.199, -9.419], [-5.865, 1.422, -9.217], [-5.708, -1.509, -9.158], [-0.741, 4.359, -9.106], [-0.656, 7.031, -9.037], [-3.386, 5.659, -9.026], [-5.817, 4.552, -9.03], [-0.994, 1.337, -9.057], [-3.329, 0.106, -8.95], [-3.213, 2.738, -8.934], [-5.045, -0.026, -8.128], [-2.425, 4.266, -8.105], [-0.005, 0.042, -8.104], [-4.98, 5.743, -7.608], [-2.498, 1.423, -7.617], [-0.009, 5.774, -7.538], [-6.521, 0.003, -6.822], [-6.674, 3.003, -6.821], [-1.733, 5.639, -6.798], [-4.232, -1.339, -6.795], [-4.009, 4.304, -6.779], [-1.526, -0.034, -6.79], [-4.254, 1.305, -6.771], [-6.714, -2.988, -6.767], [-1.716, 2.985, -6.758], [0.005, 2.873, -5.895], [-2.508, -1.445, -5.883], [-4.97, 2.876, -5.888], [-4.974, 0.012, -5.299], [-7.476, -4.313, -5.287], [-2.495, 4.302, -5.292], [-3.239, -0.129, -4.524], [-0.764, 1.567, -4.518], [-3.47, 2.866, -4.514], [-5.736, 4.191, -4.523], [-3.25, 5.879, -4.526], [-5.957, -1.435, -4.534], [-0.748, 4.197, -4.532], [-5.755, 1.569, -4.527], [-0.972, 7.183, -4.536], [-2.492, 1.439, -3.657], [-4.984, -2.878, -3.657], [0.0, 5.755, -3.657], [0.0, 2.878, -3.064], [-2.492, -1.439, -3.064], [-4.984, 2.878, -3.064], [-6.72, 0.128, -2.24], [-1.736, 2.75, -2.24], [-6.498, -2.878, -2.24], [-1.736, 0.128, -2.24], [-4.228, -1.567, -2.24], [-1.513, 5.755, -2.24], [-4.228, 4.445, -2.24], [-6.72, 2.75, -2.24], [-4.005, 1.439, -2.24], [-4.984, 0.0, -1.417], [-7.476, -4.316, -1.417], [-2.492, 4.316, -1.417], [-2.492, 1.439, -0.823], [-4.984, 5.755, -0.823], [-7.476, 1.439, -0.823], [-0.757, 1.311, 0.0], [-5.741, -1.311, 0.0], [-0.979, 4.316, 0.0], [-3.249, 5.627, 0.0], [-0.757, 7.322, 0.0], [-3.471, 0.0, 0.0], [-5.741, 1.311, 0.0], [-3.249, 3.006, 0.0], [-5.963, 4.316, 0.0], [0.0, 2.878, 0.823], [-2.492, -1.439, 0.823], [-4.984, 2.878, 0.823], [-4.984, 0.0, 1.417], [-7.476, -4.316, 1.417], [-2.492, 4.316, 1.417], [-4.228, 1.567, 2.24], [-6.72, -0.128, 2.24], [-4.005, -1.439, 2.24], [-6.72, -2.75, 2.24], [-1.736, -0.128, 2.24], [-6.498, 2.878, 2.24], [-1.736, 5.884, 2.24], [-4.228, 4.188, 2.24], [-1.513, 2.878, 2.24], [-2.492, 1.439, 3.064], [-4.984, -2.878, 3.064], [0.0, 5.755, 3.064], [0.0, 2.878, 3.657], [-2.492, -1.439, 3.657], [-4.984, 2.878, 3.657], [-5.74, -1.563, 4.51], [-3.247, 0.128, 4.512], [-5.959, 1.44, 4.509], [-0.766, 7.056, 4.5], [-5.729, 4.444, 4.499], [-0.979, 1.446, 4.503], [-3.254, 2.75, 4.518], [-0.757, 4.44, 4.517], [-3.466, 5.763, 4.517], [-4.983, 0.004, 5.3], [-7.474, -4.322, 5.268], [-2.495, 4.317, 5.309], [-2.488, 1.449, 5.898], [-4.972, -2.866, 5.892], [-0.012, 5.737, 5.897], [-6.74, 2.992, 6.708], [-6.704, -3.01, 6.724], [-1.521, 0.009, 6.735], [-1.73, 3.018, 6.767], [-3.994, 4.329, 6.766], [-6.499, -0.002, 6.772], [-4.217, 1.32, 6.776], [-4.215, -1.312, 6.784], [-1.74, 5.621, 6.791], [-5.012, 2.892, 7.476], [-7.464, -1.462, 7.522], [-2.476, 7.209, 7.562], [-0.025, -0.002, 8.088], [-4.959, 0.004, 8.156], [-2.477, 4.323, 8.163], [-5.766, 4.15, 8.897], [-0.722, 1.58, 8.95], [-0.983, 7.202, 8.961], [-5.75, 1.528, 9.016], [-5.916, -1.426, 9.027], [-3.24, -0.11, 9.059], [-3.374, 2.901, 9.088], [-0.773, 4.241, 9.13], [-3.271, 5.854, 9.134], [-5.061, -2.952, 9.795], [-0.021, 5.831, 9.884], [-2.387, 1.425, 9.916], [-4.959, 2.83, 10.258], [-7.43, -1.389, 10.344], [-2.518, -1.422, 10.394], [-6.501, -2.786, 11.19], [-4.578, 4.439, 11.211], [-6.588, 2.671, 11.22], [-1.608, 0.017, 11.234], [-3.885, 1.586, 11.29], [-1.48, 2.5, 11.388], [-1.41, 5.962, 11.353], [-6.703, 0.0, 11.48], [-4.038, -1.415, 11.602], [-7.282, 4.281, 11.886], [-4.913, 0.238, 12.046], [-2.636, 4.229, 12.065], [-7.371, 1.552, 13.313], [-5.496, -2.305, 13.337], [-2.296, 0.875, 13.347], [-7.043, 4.142, 14.454], [-4.969, 0.643, 14.555], [-4.486, 3.255, 14.563], [-2.938, 5.56, 14.88], [-1.616, 3.384, 14.895], [-1.387, 7.242, 15.79], [-6.908, -0.372, 15.814], [-5.157, 5.002, 16.052], [-3.302, 1.817, 16.101], [-2.344, 4.473, 17.5], [-6.176, 2.305, 17.253], [-4.159, -0.904, 17.12], [-0.436, 1.274, 17.089], [-3.205, 1.624, 18.556], [-6.978, -0.397, 18.402], [-5.14, 5.018, 18.498], [-1.496, 7.339, 18.453], [-1.306, 2.671, 19.697], [-5.135, 0.692, 19.753], [-3.273, 6.204, 19.779], [-7.135, 4.094, 19.706], [-0.533, 5.652, 20.955], [-4.227, 3.316, 20.996], [-2.473, 0.178, 21.437], [-5.953, -1.93, 20.774]]}, "structure_relaxed_in_r2scan": {"lattice_angstrom": [[0.0, 8.633, 0.0], [-7.476, -4.317, 0.0], [-3.085, 2.592, 38.388]], "species": ["Cu", "Cu", "Cu", "Cu", "Cu", "Cu", "Cu", "Cu", "O", "Ga", "La", "La", "La", "O", "Ga", "O", "O", "O", "La", "La", "Ga", "Ga", "Ga", "Ga", "O", "O", "O", "O", "O", "O", "O", "O", "O", "Ga", "Ga", "Ga", "Ga", "Ga", "Ga", "O", "O", "O", "O", "O", "O", "O", "O", "O", "Ga", "Ga", "Ga", "Ga", "Ga", "Ga", "O", "O", "O", "O", "O", "O", "O", "O", "O", "Ga", "Ga", "Ga", "Ga", "Ga", "Ga", "O", "O", "O", "O", "O", "O", "O", "O", "O", "Ga", "Ga", "Ga", "Ga", "Ga", "Ga", "O", "O", "O", "O", "O", "O", "O", "O", "O", "Ga", "Ga", "Ga", "Ga", "Ga", "Ga", "O", "O", "O", "O", "O", "O", "O", "O", "O", "Ga", "Ga", "Ga", "Ga", "Ga", "Ga", "O", "O", "O", "O", "O", "O", "O", "O", "O", "Ga", "Ga", "Ga", "Ga", "Ga", "Ga", "O", "O", "O", "O", "O", "O", "O", "O", "O", "Ga", "Ga", "Ga", "Ga", "Ga", "Ga", "O", "O", "O", "O", "O", "O", "O", "O", "O", "Ga", "Ga", "Ga", "Ga", "Ga", "Ga", "O", "O", "O", "O", "O", "O", "O", "O", "O", "Ga", "Ga", "La", "La", "La", "La", "Cu", "Cu", "Ga", "Cu", "Cu", "Cu", "Cu", "Cu", "Cu", "La", "La", "La", "La", "Cu", "Cu", "Cu", "Cu", "Cu", "Cu", "Cu", "Cu", "La", "La", "La", "La"], "cartesian_positions_angstrom": [[-5.203, 4.159, -16.119], [-3.957, 1.943, -16.059], [-0.793, 3.147, -16.042], [-2.63, 6.3, -16.142], [-3.63, -0.268, -15.105], [-6.875, -2.98, -15.184], [-4.483, -2.647, -14.545], [-2.921, 4.025, -14.941], [-7.12, 1.532, -14.384], [-2.087, 1.765, -14.333], [-6.585, -0.449, -13.298], [-5.426, 2.917, -13.403], [-1.646, 6.76, -13.348], [-4.964, 0.822, -12.275], [-0.121, 1.09, -12.875], [-7.435, 3.6, -12.391], [-2.898, -1.36, -11.261], [-4.51, 3.43, -11.202], [-4.812, 5.791, -11.016], [-3.053, 1.256, -11.215], [-7.502, 1.155, -10.538], [0.031, 2.806, -9.867], [-4.992, 2.956, -9.465], [-2.442, 7.181, -9.462], [-5.923, 1.393, -9.132], [-5.674, -1.551, -8.964], [-0.745, 4.419, -8.928], [-0.688, 7.085, -8.988], [-3.389, 5.666, -8.981], [-5.809, 4.501, -8.977], [-0.964, 1.397, -9.025], [-3.306, 0.105, -8.96], [-3.228, 2.76, -8.949], [-5.012, -0.01, -8.097], [-2.454, 4.273, -8.078], [-0.017, 0.049, -8.113], [-4.988, 5.772, -7.612], [-2.477, 1.439, -7.684], [-0.02, 5.759, -7.578], [-6.499, 0.021, -6.733], [-6.7, 2.988, -6.762], [-1.732, 5.641, -6.716], [-4.218, -1.328, -6.71], [-4.02, 4.326, -6.735], [-1.524, 0.002, -6.748], [-4.232, 1.319, -6.763], [-6.715, -3.0, -6.714], [-1.739, 2.988, -6.714], [-0.001, 2.88, -5.903], [-2.49, -1.428, -5.881], [-4.977, 2.875, -5.897], [-4.98, 0.002, -5.302], [-7.471, -4.306, -5.306], [-2.496, 4.317, -5.291], [-3.247, -0.124, -4.485], [-0.756, 1.567, -4.478], [-3.475, 2.876, -4.486], [-5.74, 4.186, -4.487], [-3.244, 5.883, -4.472], [-5.965, -1.434, -4.487], [-0.754, 4.192, -4.489], [-5.737, 1.566, -4.483], [-0.972, 7.201, -4.492], [-2.492, 1.439, -3.657], [-4.984, -2.878, -3.657], [0.0, 5.755, -3.657], [0.0, 2.878, -3.064], [-2.492, -1.439, -3.064], [-4.984, 2.878, -3.064], [-6.72, 0.128, -2.24], [-1.736, 2.75, -2.24], [-6.498, -2.878, -2.24], [-1.736, 0.128, -2.24], [-4.228, -1.567, -2.24], [-1.513, 5.755, -2.24], [-4.228, 4.445, -2.24], [-6.72, 2.75, -2.24], [-4.005, 1.439, -2.24], [-4.984, 0.0, -1.417], [-7.476, -4.316, -1.417], [-2.492, 4.316, -1.417], [-2.492, 1.439, -0.823], [-4.984, 5.755, -0.823], [-7.476, 1.439, -0.823], [-0.757, 1.311, 0.0], [-5.741, -1.311, 0.0], [-0.979, 4.316, 0.0], [-3.249, 5.627, 0.0], [-0.757, 7.322, 0.0], [-3.471, 0.0, 0.0], [-5.741, 1.311, 0.0], [-3.249, 3.006, 0.0], [-5.963, 4.316, 0.0], [0.0, 2.878, 0.823], [-2.492, -1.439, 0.823], [-4.984, 2.878, 0.823], [-4.984, 0.0, 1.417], [-7.476, -4.316, 1.417], [-2.492, 4.316, 1.417], [-4.228, 1.567, 2.24], [-6.72, -0.128, 2.24], [-4.005, -1.439, 2.24], [-6.72, -2.75, 2.24], [-1.736, -0.128, 2.24], [-6.498, 2.878, 2.24], [-1.736, 5.884, 2.24], [-4.228, 4.188, 2.24], [-1.513, 2.878, 2.24], [-2.492, 1.439, 3.064], [-4.984, -2.878, 3.064], [0.0, 5.755, 3.064], [0.0, 2.878, 3.657], [-2.492, -1.439, 3.657], [-4.984, 2.878, 3.657], [-5.735, -1.562, 4.476], [-3.251, 0.132, 4.474], [-5.96, 1.439, 4.475], [-0.756, 7.063, 4.472], [-5.738, 4.448, 4.465], [-0.978, 1.442, 4.471], [-3.247, 2.75, 4.479], [-0.758, 4.448, 4.475], [-3.468, 5.76, 4.479], [-4.982, 0.004, 5.307], [-7.472, -4.316, 5.291], [-2.492, 4.318, 5.307], [-2.484, 1.446, 5.903], [-4.973, -2.866, 5.901], [-0.0, 5.753, 5.903], [-6.715, 3.009, 6.687], [-6.713, -2.996, 6.688], [-1.508, -0.0, 6.702], [-1.726, 3.022, 6.713], [-3.992, 4.324, 6.713], [-6.494, -0.001, 6.721], [-4.221, 1.323, 6.723], [-4.212, -1.299, 6.728], [-1.737, 5.631, 6.73], [-4.987, 2.897, 7.517], [-7.469, -1.446, 7.526], [-2.476, 7.207, 7.558], [0.002, 0.003, 8.12], [-4.961, 0.019, 8.148], [-2.479, 4.334, 8.148], [-5.736, 4.213, 8.895], [-0.748, 1.575, 8.912], [-0.962, 7.193, 8.94], [-5.749, 1.566, 8.957], [-5.934, -1.423, 8.964], [-3.226, -0.101, 8.982], [-3.417, 2.894, 8.986], [-0.757, 4.231, 9.012], [-3.259, 5.883, 9.016], [-5.009, -2.863, 9.878], [-0.003, 5.797, 9.914], [-2.426, 1.435, 9.905], [-4.978, 2.877, 10.265], [-7.442, -1.399, 10.306], [-2.497, -1.428, 10.352], [-6.527, -2.788, 11.192], [-4.499, 4.451, 11.187], [-6.622, 2.742, 11.186], [-1.677, 0.036, 11.218], [-3.939, 1.563, 11.213], [-1.529, 2.551, 11.268], [-1.448, 5.94, 11.3], [-6.728, 0.104, 11.275], [-4.171, -1.489, 11.309], [-7.356, 4.31, 11.907], [-4.946, 0.172, 11.948], [-2.604, 4.219, 12.166], [-7.332, 1.593, 13.342], [-5.435, -2.386, 13.359], [-2.345, 0.848, 13.406], [-7.165, 4.159, 14.509], [-5.028, 0.502, 14.538], [-4.447, 3.205, 14.639], [-2.957, 5.475, 14.944], [-1.663, 3.276, 14.97], [-1.53, 7.238, 15.771], [-6.93, -0.585, 15.737], [-5.316, 4.88, 16.114], [-3.417, 1.625, 16.178], [-2.562, 4.277, 17.561], [-6.37, 2.137, 17.19], [-4.274, -1.11, 17.17], [-0.618, 1.126, 17.228], [-3.393, 1.476, 18.636], [-7.222, -0.466, 18.349], [-5.297, 4.646, 18.548], [-1.638, 7.138, 18.534], [-1.552, 2.506, 19.87], [-5.313, 0.565, 19.751], [-3.385, 5.966, 19.889], [-7.31, 3.837, 19.884], [-0.752, 5.384, 20.958], [-4.479, 3.077, 21.124], [-2.57, -0.097, 21.564], [-6.092, -2.078, 20.472]]}}], "notes_on_the_results": {"notes": ["in cells 1 and 2 one or more of the contact's atoms have at least four O neighbours, as in their oxide, which the mixed layer's thickness can miss; the barrier is that of this reacted interface", "in cell 1 the two interfaces together hold much more O than the semiconductor's formula gives, as the search could add and remove atoms; a real contact with less O to draw on could have another barrier", "at electron barriers under 0.27 eV the Fermi level is inside r²SCAN's own conduction band, whose electrons may hold the barrier up", "in all of its cells the two crystals have mixed, so the interface isn't abrupt: the barrier there is that of the mixed layer found, and not of the contact's own crystal and face, and the interface energy includes the heat of that reaction, as far as this thin cell and short search let it go", "the search could add or remove atoms at the chemical potentials given, as if from a reservoir, and the interface energy includes what that gained; had the two crystals been their only source, with pure elements left over, the same cells would give −1.26 J/m², or less if those elements reacted in turn"]}, "run_times": ["structure search with the learned potential PET-MAD, 2 runs (199 to 202 atoms): 1,151 to 1,221 s each on 16 vCPUs (AMD EPYC).", "r²SCAN relaxation in our DFT code, 2 runs (199 to 202 atoms): 810 to 1,586 s each on 16 vCPUs (AMD EPYC, Intel Xeon).", "r²SCAN single point in our DFT code (202 atoms): 2,122 s on 16 vCPUs (AMD EPYC).", "r²SCAN single point in our DFT code (199 atoms): 353 s on 16 vCPUs (AMD EPYC)."]}